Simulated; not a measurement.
{"formula": "Sc3NiAl5", "space_group": "P-62m", "property": "relaxed structure and formation energy", "method": {"name": "r²SCAN", "program": "dft", "known_error": "On alloys and other crystals with few anions or none in our tests, it missed measured formation enthalpies by 0.05 eV per atom and volumes by 1.5% on average. Its competing phases and elements may have used any of our builds. Put on one zero, their energies agreed within 0.13 meV per atom in nine of ten, but about one magnetic run in fifty ended in another state."}, "notes": ["A learned potential took the relaxation's first steps, and DFT finished it. No distortion of lower symmetry was looked for, except any that an order of spins or orbitals brings, so the crystal may be unstable against one.", "The hull is built from a list of measured and predicted phases of these elements, in the same method. Most of those were relaxed by a learned potential and then loosely by DFT, which in a few left the potential's cell as it was.", "In our tests the cohesive energies of 22 transition metals missed by 0.4 eV per atom on average, and a compound carries its elements' errors in proportion.", "The states at the Fermi level are averaged over about 0.1 eV.", "A label such as Al1 counts that element's sites, in the structure's order.", "The formation energy is relative to hcp Sc (ferromagnetic in r²SCAN, unlike the real metal; the moments lower that metal by about 40 meV per Sc atom), ferromagnetic fcc Ni and fcc Al.", "Our list of phases has no other structure of this formula, so none was compared."], "structure": {"cell": {"a": 6.696, "c": 4.069}, "sites": [["Sc", "3f", 0.4065, 0, 0], ["Ni", "1a", 0, 0, 0], ["Al", "2d", "1/3", "2/3", 0.5], ["Al", "3g", 0.768, 0, 0.5]], "relaxed_in": "r²SCAN", "before_relaxation": {"source": "a guess, made by putting other elements into a known structure and scaling its cell", "space_group": "P-62m", "cell": {"a": 6.665, "c": 4.099}, "sites": [["Sc", "3f", 0.4069, 0, 0], ["Ni", "1a", 0, 0, 0], ["Al", "2d", "1/3", "2/3", 0.5], ["Al", "3g", 0.7635, 0, 0.5]]}}, "values": {"formation_energy_eV_per_atom": -0.589, "energy_above_hull_meV_per_atom": 0, "cohesive_energy_eV_per_atom": 4.44, "band_gap_eV": 0.0, "states_at_fermi_level_per_eV_per_atom": 0.3, "unenhanced_sommerfeld_coefficient_mJ_per_K2_per_mol_of_atoms": 0.71, "density_g_per_cm3": 3.45, "volume_Å3_per_atom": 17.56, "magnetic_order": "none", "dimensions_of_bonding": 3, "is_polar": false, "nearest_neighbours_Å": {"Ni–Al": 2.56, "Al–Al": 2.64, "Sc–Ni": 2.72}, "neighbours": {"Sc": "1 Ni at 2.72 Å, 10 Al (4 at 2.88, 4 at 3.12 and 2 at 3.16 Å) and 4 Sc at 3.52 Å", "Ni": "6 Al at 2.56 Å and 3 Sc at 2.72 Å", "Al1": "3 Al at 2.64 Å and 6 Sc at 2.88 Å", "Al2": "2 Ni at 2.56 Å, 4 Al (2 at 2.64 and 2 at 2.69 Å) and 6 Sc (4 at 3.12 and 2 at 3.16 Å)"}, "lowest_mixture_of_other_formulas": [{"formula": "ScNiAl2", "space_group": "Cmcm", "share_of_atoms": 0.444, "formation_energy_eV_per_atom": -0.686, "structure_is_from": "the Materials Project"}, {"formula": "ScAl2", "space_group": "Fd-3m", "share_of_atoms": 0.333, "formation_energy_eV_per_atom": -0.53, "structure_is_from": "the Materials Project"}, {"formula": "ScAl", "space_group": "Pbam", "share_of_atoms": 0.222, "formation_energy_eV_per_atom": -0.479, "structure_is_from": "OQMD"}], "energy_above_that_mixture_meV_per_atom": -1}, "notes_on_the_results": {"notes": ["The relaxed crystal is itself among the listed phases, one from our own calculations.", "No lower state came from starting with parallel spins."]}, "run_times": {"relaxation_and_ground_state": ["The learned potential PET-OMat, first guess at the structure, which DFT may not use (9 atoms): 11 s on 4 vCPUs (AMD EPYC).", "r²SCAN single point, 5 runs (9 atoms): from 9 s (243 k-points, light settings) to 15 s (768 k-points) on 4 vCPUs (AMD EPYC), summing to 61 s.", "r²SCAN relaxation (9 atoms, 324 k-points, 5 steps): 19 s on 4 vCPUs (AMD EPYC).", "r²SCAN relaxation (9 atoms, 768 k-points, 4 steps): 11 s on 16 vCPUs (AMD EPYC).", "r²SCAN single point with band energies (9 atoms, 360 k-points, bands at 134 k-points): 19 s on 4 vCPUs (AMD EPYC).", "Together these used 10 vCPU-minutes."]}}